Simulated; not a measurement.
{"formula": "C3N3Cl3", "space_group": "C2/c", "property": "relaxed structure and formation energy", "method": {"name": "r²SCAN+rVV10", "program": "dft", "known_error": "On crystals of molecules or chains in our tests, it missed measured formation enthalpies by 0.07 eV per atom and volumes by 3% on average. Its competing phases and elements may have used any of our builds. Put on one zero, their energies agreed within 0.13 meV per atom in nine of ten, but about one magnetic run in fifty ended in another state."}, "notes": ["A learned potential took the relaxation's first steps, and DFT finished it. No distortion of lower symmetry was looked for, except any that an order of spins or orbitals brings, so the crystal may be unstable against one.", "The hull is built from a list of measured and predicted phases of these elements, in the same method. Most of those were relaxed by a learned potential and then loosely by DFT, which in a few left the potential's cell as it was.", "The cohesive energy is relative to free atoms, and not to free molecules.", "A label such as C1 counts that element's sites, in the structure's order.", "The formation energy is relative to graphite, N₂ molecules and Cl₂ molecules.", "In a crystal of molecules, the gap in r²SCAN+rVV10 was typically 35 to 45% narrower than by G₀W₀ in our tests."], "structure": {"cell": {"a": 12.795, "b": 7.375, "c": 7.32, "beta": 120.1}, "sites": [["C", "4e", 0, 0.1561, 0.25], ["C", "8f", 0.0899, 0.4162, 0.2615], ["N", "4e", 0, 0.5151, 0.25], ["N", "8f", 0.0958, 0.2368, 0.2613], ["Cl", "4e", 0, 0.9245, 0.25], ["Cl", "8f", 0.2094, 0.4671, 0.7768]], "relaxed_in": "r²SCAN+rVV10", "before_relaxation": {"source": "a calculated one from the Materials Project", "space_group": "C2/c", "cell": {"a": 12.907, "b": 7.478, "c": 7.642, "beta": 119.63}, "sites": [["C", "4e", 0, 0.1529, 0.25], ["C", "8f", 0.0884, 0.4102, 0.2579], ["N", "4e", 0, 0.508, 0.25], ["N", "8f", 0.0946, 0.2328, 0.2588], ["Cl", "4e", 0, 0.9251, 0.25], ["Cl", "8f", 0.2053, 0.4754, 0.7675]]}}, "values": {"formation_energy_eV_per_atom": -0.047, "energy_above_hull_meV_per_atom": 103, "cohesive_energy_eV_per_atom": 4.65, "band_gap_eV": 4.03, "gap_is_direct": false, "least_direct_gap_eV": 4.26, "density_g_per_cm3": 2.05, "volume_Å3_per_atom": 16.6, "magnetic_order": "none", "dimensions_of_bonding": 0, "is_polar": false, "nearest_neighbours_Å": {"C–N": 1.33, "C–Cl": 1.71}, "neighbours": {"C1": "2 N at 1.33 Å (127° apart) and 1 Cl at 1.71 Å", "C2": "2 N at 1.33 Å (127° apart) and 1 Cl at 1.71 Å", "N1": "2 C at 1.33 Å (113° apart)", "N2": "2 C at 1.33 Å (113° apart)", "Cl1": "1 C at 1.71 Å", "Cl2": "1 C at 1.71 Å"}, "lowest_mixture_of_other_formulas": [{"formula": "C2Cl6", "space_group": "Pnma", "share_of_atoms": 0.444, "formation_energy_eV_per_atom": -0.301, "structure_is_from": "the Materials Project"}, {"formula": "N2", "space_group": "P4_2/mnm", "share_of_atoms": 0.333, "formation_energy_eV_per_atom": -0.047, "structure_is_from": "the Materials Project"}, {"formula": "C", "share_of_atoms": 0.222}], "energy_above_that_mixture_meV_per_atom": 103}, "measured": ["Measured on CNCl (Pmmn): volume 21.63 Å³/atom (diffraction)."], "notes_on_the_results": {"notes": ["Through its 2 N and 1 Cl, each C shares corners with 2 C (C–N–C 113°).", "The strongest bonds, judged by their lengths, form separate C₃N₃Cl₃ groups, and the shortest contact between those is N–Cl at 3.02 Å.", "Learned potentials relaxed some other structures of this formula and put them higher, and DFT didn't calculate them. The nearest is in space group Pmmn, and is estimated to lie about 335 meV per atom higher.", "The relaxed crystal is itself among the listed phases, one from the Materials Project, and the Materials Project or the COD lists a sample in its space group.", "No moments survive from a start with parallel spins.", "The band gap is indirect, from Γ to the zone-boundary point k = (0.5, 0.5, 0). The least direct gap lies at Γ. Here k is in the reciprocal axes of the conventional cell."]}, "run_times": {"relaxation_and_ground_state": ["r²SCAN+rVV10 single point (18 atoms, 3×3×3 k-mesh, spin-polarised): 14 s on 4 vCPUs (AMD EPYC).", "r²SCAN+rVV10 relaxation, 3 runs (18 atoms): from 5 s (30 k-points, 2 steps) to 13 s (3×3×3 k-mesh, 9 steps) on 16 vCPUs (AMD EPYC), summing to 26 s.", "r²SCAN+rVV10 single point with band energies, 3 runs (18 atoms, 30 k-points): from 5 s (bands at 30 k-points) to 10 s (bands at 85 k-points) on 16 vCPUs (AMD EPYC), summing to 23 s.", "Together these used 14 vCPU-minutes."]}}